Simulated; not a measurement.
{"material": "Fm-3m HoTe(100) on Fm-3m Al(100)", "family": "joints between two conductors", "design": {"substrate": "Al", "film": "HoTe", "fit": 1}, "method": "One abrupt interface between two stoichiometric slabs in vacuum, at 0 K, with the film strained to the substrate. Indices are on the axes of each space group's standard setting. Each crystal was relaxed beforehand in r²SCAN+rVV10 in VASP. The learned potential PET-MAD ranked its faces and endings, and with D3 chose the arrangement, and but for magnetic metals and some other magnets set the film's thinning and inner displacements and each slab's far face, which DFT holds as they are. r²SCAN+rVV10 in our DFT code (PAW, 480 eV, dipole correction) relaxed up to 6 Å on each side of the interface, and the same atoms of each slab alone, for up to three pairs of endings. The values are those of the pair with the highest work of separation less the cost of its two cuts, which is the potential's less what the bare slabs gain in DFT.", "check_against_measurements": {"summary": "The works were compared with published values for 30 pairs. The 6 pairs of solid elements, whose values rest on estimated surface energies, were 0.27 J/m² off (root mean square), but the 24 of a metal on a carbide, nitride or boride, mostly measured as liquid drops and then raised by 28% (the median by which the solid metals' calculated surface energies exceed their liquids' measured surface tensions), were 1.3 J/m² too high on average, and their differences hardly beat predicting none (1.15 against 1.26 J/m²). The work functions of 41 faces, nearly all of elements, were 0.31 eV off, and 0.11 eV too low on average. Works between other compounds, and the distance, are unchecked. About a fifth of the library was added after this comparison: most of its magnets, ordered alloys and semimetals, every crystal of over 24 atoms, and those with Pr, Nd or a noble gas.", "properties": {"work of separation": {"bar": "missed, with an error in a change of 1.18 J/m², against a bar of 0.45 and 1.44 for predicting no change", "least_change_taken_as_resolved": "1.45 J/m²"}, "contact potential": {"bar": "missed, with an error in a change of 0.41 eV, against a bar of 0.30 and 0.82 for predicting no change", "least_change_taken_as_resolved": "0.45 eV"}}}, "warnings": ["The 4f electrons of Ho are held in the core, as for a trivalent atom, by pslibrary's PAW files with an added f projector that was set by agreement with VASP.", "Nothing tests how far the two crystals would react in time, or whether this interface could be grown. Other faces, endings or oxygen contents can give very different values."], "caution": "Some of these results are doubtful; see the notes after them.", "substrate": {"formula": "Al", "space_group": "Fm-3m", "lattice_lengths_A": [3.978, 3.978, 3.978], "face": "(100)", "cells_in_the_ending": 1, "outer_planes_before_relaxing": "Al, Al at 2.0 Å", "bare_work_function_eV": 4.38}, "film": {"formula": "HoTe", "space_group": "Fm-3m", "lattice_lengths_A": [6.089, 6.089, 6.089], "face": "(100)", "cells_in_the_ending": 1, "outer_planes_before_relaxing": "HoTe, HoTe at 3.0 Å", "on_the_relaxed_bare_face": "each element's outermost atom lies at a depth of 0.0 Å for Te and 0.8 Å for Ho", "note": "The lattice lengths are the unstrained crystal's, and the bare levels the strained film's.", "bare_work_function_eV": 3.44}, "fit": "4 cells of HoTe(100) on 9 of Al(100), with [01-1] along [011], in 71.2 Å² and 86 atoms; the film is strained by −2.0% and −2.0% in the plane and +0.5% along its normal", "values": {"work_of_separation_J_per_m2": 1.17, "shortest_distance_across_A": 2.91, "contact_potential_eV": -0.93}, "standard_errors": {}, "definitions": {"work_of_separation_J_per_m2": "The energy to part the interface into two relaxed slabs, with the film still strained.", "shortest_distance_across_A": "The shortest distance between an atom of the substrate and one of the film.", "contact_potential_eV": "The film's work function less the substrate's, on the bare faces that join."}, "search": ["the learned potential PET-MAD, with D3's dispersion, relaxed 32 placings, and has a work of separation of 1.05 J/m² for this one", "HoTe ends, before relaxing and in one cell of its face, in HoTe, HoTe at 3.0 Å", "the potential has no spin, and was given Y in place of Ho"], "other_endings": [], "bonding": "shortest distance across 2.91 Å (Ho–Al, the film's atom first); contacts within 1.17 times their covalent radii and 0.7 Å of both atoms' shortest: Ho–Al 16.9 per nm² at 2.91–3.29 Å", "structure": {"cell_A": [[8.438, 0.0, 0.0], [0.0, 8.438, 0.0], [0.0, 0.0, 38.4]], "symbols": "Al Al Al Al Al Al Al Al Al Al Al Al Al Al Al Al Al Al Al Al Al Al Al Al Al Al Al Al Al Al Al Al Al Al Al Al Al Al Al Al Al Al Al Al Al Al Al Al Al Al Al Al Al Al Ho Te Ho Te Ho Te Ho Te Ho Te Ho Te Ho Te Ho Te Ho Te Ho Te Ho Te Ho Te Ho Te Ho Te Ho Te Ho Te", "substrate_atoms": 54, "positions_from_the_learned_potential_A": [[1.4, 1.4, 7.38], [8.44, 8.44, 9.41], [1.41, 1.41, 11.42], [8.42, 8.42, 13.44], [1.41, 1.41, 15.34], [0.01, 0.02, 17.28], [1.4, 4.22, 7.38], [8.44, 2.81, 9.41], [1.41, 4.22, 11.42], [8.42, 2.83, 13.44], [1.41, 4.26, 15.41], [0.01, 2.8, 17.27], [1.4, 7.03, 7.38], [8.44, 5.62, 9.41], [1.41, 7.03, 11.42], [8.42, 5.63, 13.43], [1.41, 6.99, 15.41], [8.41, 5.62, 17.53], [4.22, 1.4, 7.38], [2.81, 8.44, 9.41], [4.22, 1.41, 11.42], [2.83, 8.42, 13.44], [4.26, 1.41, 15.41], [2.8, 0.02, 17.28], [4.22, 4.22, 7.38], [2.81, 2.81, 9.41], [4.22, 4.22, 11.42], [2.83, 2.83, 13.44], [4.25, 4.25, 15.48], [2.79, 2.8, 17.27], [4.22, 7.03, 7.38], [2.81, 5.62, 9.41], [4.22, 7.03, 11.42], [2.83, 5.63, 13.43], [4.25, 7.0, 15.48], [2.84, 5.62, 17.53], [7.03, 1.4, 7.38], [5.62, 8.44, 9.41], [7.03, 1.41, 11.42], [5.62, 8.42, 13.43], [6.99, 1.41, 15.4], [5.63, 8.41, 17.53], [7.03, 4.22, 7.38], [5.62, 2.81, 9.41], [7.03, 4.22, 11.42], [5.62, 2.83, 13.43], [7.0, 4.25, 15.48], [5.62, 2.84, 17.53], [7.03, 7.03, 7.38], [5.62, 5.62, 9.41], [7.03, 7.03, 11.42], [5.62, 5.63, 13.45], [7.0, 7.0, 15.48], [5.63, 5.63, 17.8], [5.62, 1.38, 30.19], [3.51, 3.49, 31.02], [3.51, 3.49, 27.91], [5.62, 1.38, 27.14], [5.63, 1.39, 24.05], [3.5, 3.48, 24.29], [3.6, 3.6, 19.99], [5.62, 1.39, 21.02], [1.4, 1.38, 30.19], [7.73, 3.49, 31.02], [7.73, 3.49, 27.91], [1.4, 1.38, 27.14], [1.4, 1.37, 23.9], [7.75, 3.48, 24.31], [7.63, 3.6, 19.98], [1.4, 1.39, 20.86], [5.62, 5.6, 30.19], [3.51, 7.71, 31.02], [3.51, 7.71, 27.91], [5.62, 5.6, 27.14], [5.62, 5.59, 24.18], [3.51, 7.72, 24.3], [3.61, 7.61, 19.99], [5.62, 5.6, 21.18], [1.4, 5.6, 30.19], [7.73, 7.71, 31.02], [7.73, 7.71, 27.91], [1.4, 5.6, 27.14], [1.41, 5.61, 24.06], [7.74, 7.72, 24.31], [7.63, 7.61, 19.98], [1.4, 5.61, 21.02]], "relaxed_positions_A": [[1.4, 1.4, 7.38], [8.44, 8.44, 9.41], [1.41, 1.41, 11.42], [8.43, 8.42, 13.44], [1.41, 1.4, 15.33], [-0.01, -0.01, 17.21], [1.4, 4.22, 7.38], [8.44, 2.81, 9.41], [1.41, 4.22, 11.42], [8.43, 2.82, 13.44], [1.41, 4.25, 15.36], [-0.0, 2.81, 17.21], [1.4, 7.03, 7.38], [8.44, 5.62, 9.41], [1.41, 7.03, 11.42], [8.43, 5.62, 13.42], [1.41, 6.99, 15.36], [8.38, 5.62, 17.43], [4.22, 1.4, 7.38], [2.81, 8.44, 9.41], [4.22, 1.41, 11.42], [2.82, 8.42, 13.44], [4.26, 1.4, 15.36], [2.82, -0.01, 17.21], [4.22, 4.22, 7.38], [2.81, 2.81, 9.41], [4.22, 4.22, 11.42], [2.82, 2.82, 13.44], [4.25, 4.25, 15.38], [2.82, 2.81, 17.21], [4.22, 7.03, 7.38], [2.81, 5.62, 9.41], [4.22, 7.03, 11.42], [2.82, 5.62, 13.42], [4.25, 7.0, 15.38], [2.87, 5.62, 17.43], [7.03, 1.4, 7.38], [5.62, 8.44, 9.41], [7.03, 1.41, 11.42], [5.62, 8.43, 13.42], [6.99, 1.4, 15.36], [5.62, 8.38, 17.43], [7.03, 4.22, 7.38], [5.62, 2.81, 9.41], [7.03, 4.22, 11.42], [5.62, 2.82, 13.42], [7.0, 4.25, 15.38], [5.62, 2.87, 17.42], [7.03, 7.03, 7.38], [5.62, 5.62, 9.41], [7.03, 7.03, 11.42], [5.62, 5.62, 13.42], [7.0, 7.0, 15.38], [5.63, 5.62, 17.62], [5.62, 1.39, 29.98], [3.51, 3.5, 30.82], [3.51, 3.49, 27.71], [5.62, 1.39, 26.94], [5.63, 1.39, 23.92], [3.51, 3.49, 24.1], [3.6, 3.59, 19.9], [5.62, 1.39, 20.89], [1.4, 1.39, 29.98], [7.73, 3.5, 30.82], [7.73, 3.49, 27.71], [1.4, 1.39, 26.94], [1.41, 1.38, 23.83], [7.74, 3.49, 24.1], [7.64, 3.59, 19.9], [1.4, 1.39, 20.78], [5.62, 5.61, 29.98], [3.51, 7.72, 30.82], [3.51, 7.71, 27.71], [5.62, 5.61, 26.94], [5.62, 5.6, 24.0], [3.51, 7.72, 24.1], [3.6, 7.63, 19.9], [5.62, 5.61, 21.0], [1.4, 5.61, 29.98], [7.73, 7.72, 30.82], [7.73, 7.71, 27.71], [1.4, 5.61, 26.94], [1.41, 5.6, 23.92], [7.74, 7.72, 24.1], [7.64, 7.63, 19.9], [1.4, 5.61, 20.89]], "largest_force_eV_per_A": 0.04}, "notes_on_the_results": {"known_limit": "Where our DFT code holds a lanthanide's 4f shell in the core, it uses pslibrary's PAW files with an added f projector. That projector was set by agreement with VASP, so a repeat in VASP isn't wholly independent. ", "warnings": ["In the joined cell, through much of the slab of HoTe, some distances between neighbours have changed by about 0.6 Å beyond any strain, so it may no longer have the structure that is named."]}, "run_times": ["structure search with the learned potential PET-MAD and D3 (86 atoms): 109 s on 16 vCPUs (AMD EPYC).", "r²SCAN+rVV10 relaxation of a slab in our DFT code, 3 runs (32 to 86 atoms): 22 to 76 s each on 16 vCPUs (AMD EPYC).", "r²SCAN+rVV10 single point of a slab in our DFT code, 3 runs (32 to 86 atoms): 36 to 178 s each on 16 vCPUs (Intel Xeon)."]}